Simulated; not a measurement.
{"material": "amorphous Al₅₆Hf₄₄ oxynitride with 13% N", "nominal_atomic_percent": {"Al": 21.41, "Hf": 16.83, "N": 8.03, "O": 53.73}, "how_its_cells_were_made": "The learned potential PET-MAD-S 1.6 cooled 6 melts of about 101 atoms (starting temperature 3900 to 4400 K) at 87 to 97 K/ps, with its pressure corrected to DFT's, to 45% of their starting temperature, and then to 300 K in a few ps. VASP, in r²SCAN+rVV10 without spin, then relaxed each glass's atoms and volume at 0 K. Springs kept the hot anions from pairing. So fast a quench leaves more disorder than a real glass has, and the composition may really crystallise or unmix.", "cell": "Number 1 of 6. One cell's values scatter about the glass's.", "atoms_in_the_cell": {"Al": 22, "Hf": 17, "N": 8, "O": 55}, "structure": {"method": "A learned potential's quench, last relaxed in r²SCAN+rVV10 by our DFT code.", "cubic_cell_side_angstrom": 10.55, "positions_angstrom": {"Al": [[7.93, 0.91, 7.19], [7.94, 4.42, 6.3], [1.24, 10.05, 9.11], [5.1, 0.92, 5.46], [7.19, 1.86, 4.15], [1.04, 7.18, 9.99], [3.39, 10.27, 1.06], [9.97, 5.44, 2.49], [0.17, 0.32, 6.19], [2.47, 10.09, 4.28], [3.65, 7.75, 5.69], [2.22, 5.4, 4.18], [7.52, 3.14, 9.32], [9.42, 3.33, 0.69], [10.18, 2.89, 7.5], [8.04, 9.96, 2.16], [5.24, 2.63, 7.86], [1.63, 4.21, 9.67], [1.9, 4.16, 1.69], [6.64, 6.91, 6.06], [7.54, 9.34, 5.11], [8.8, 6.14, 10.27]], "Hf": [[7.39, 6.75, 3.04], [8.61, 8.26, 8.17], [5.32, 10.49, 8.58], [4.76, 4.5, 5.39], [0.7, 5.94, 7.15], [6.25, 5.73, 8.69], [3.66, 7.54, 8.41], [5.87, 7.94, 0.44], [10.16, 3.05, 4.34], [4.68, 4.89, 0.8], [2.47, 2.13, 6.82], [0.67, 0.75, 1.73], [3.76, 2.17, 3.2], [8.8, 0.52, 10.05], [2.59, 7.81, 2.39], [10.32, 8.02, 4.63], [5.98, 1.43, 0.93]], "N": [[0.47, 2.12, 5.99], [3.31, 1.02, 5.02], [2.04, 9.91, 2.48], [4.63, 6.35, 9.86], [8.3, 2.89, 5.17], [3.98, 3.61, 6.98], [7.42, 7.21, 9.63], [8.81, 2.0, 8.34]], "O": [[6.56, 7.82, 4.52], [7.11, 10.25, 0.45], [3.88, 1.22, 7.94], [10.01, 9.64, 9.09], [5.52, 2.51, 4.54], [6.18, 4.28, 10.09], [2.35, 7.17, 6.79], [9.17, 3.85, 2.38], [0.9, 9.69, 5.09], [1.34, 0.32, 7.58], [5.1, 3.11, 1.84], [1.13, 7.31, 1.13], [6.73, 3.83, 7.65], [8.98, 10.41, 6.2], [8.75, 4.42, 9.89], [10.33, 1.86, 0.21], [2.06, 2.41, 2.15], [4.54, 0.58, 2.24], [6.55, 0.17, 4.79], [7.52, 10.18, 8.48], [9.26, 6.32, 3.93], [4.04, 8.55, 1.19], [2.98, 3.92, 0.16], [0.51, 4.42, 0.54], [1.9, 0.17, 0.03], [4.56, 0.35, 10.4], [10.07, 7.55, 6.55], [7.88, 2.3, 0.37], [7.3, 8.5, 6.65], [1.8, 5.85, 9.0], [4.25, 8.97, 6.94], [0.87, 4.62, 3.15], [8.78, 9.12, 3.81], [1.28, 4.94, 5.63], [2.01, 8.45, 9.22], [5.13, 6.46, 7.01], [3.26, 3.87, 4.18], [7.35, 1.04, 2.59], [8.9, 6.37, 1.45], [10.03, 6.89, 9.2], [6.12, 1.24, 6.93], [6.05, 1.92, 9.32], [5.11, 8.69, 9.26], [1.34, 7.08, 3.91], [3.04, 5.58, 2.17], [9.65, 4.51, 6.99], [3.48, 8.67, 4.24], [3.77, 6.18, 4.81], [7.76, 6.13, 7.21], [6.71, 5.29, 5.08], [9.56, 10.17, 1.28], [5.91, 6.2, 1.81], [7.12, 8.42, 2.02], [10.31, 1.41, 3.37], [1.21, 3.28, 8.29]]}}, "density": {"method": "The volume that VASP's r²SCAN+rVV10 gave after the learned potential's quench.", "known_error": "It was 4% from the measured density (root mean square) in 45 oxide glasses and dense films.", "g_per_cm3": 6.53}, "thermal_conductivity": {"method": "Calculated by the harmonic theory of Allen and Feldman, in r²SCAN+rVV10 without spin, by our plane-wave PAW DFT code. That relaxed the cell's atoms again at its volume, to 0.003 eV/Å, and found its force constants by perturbation theory, at 500 eV and Γ. They were interpolated to 4×4×4 wavevectors, with the long-ranged forces of the Born charges. A mode's diffusivity sums its couplings to the others by the heat flux, and we gave that sum's delta function a Gaussian's standard deviation of 1.4 meV, which is four spacings of the lower half of the modes. The modes have Bose–Einstein statistics, and the structure is frozen at every temperature. Anharmonicity, the long free paths of sound waves, any electrons' heat and a film's interfaces are left out.", "known_error": "It usually reads low, and it failed its check on films. For about 55 bulk oxide glasses at room temperature, it gave a median 0.8 of the measured value, and 0.65 to 1.1 for eight in ten. About a quarter of those were measured as diffusivities, which we multiplied by our own heat capacities. For 19 oxide and nitride films the median was 0.8 too, but that range was 0.5 to 1.6, and it predicted the changes between one laboratory's films no better than assuming none. In–Zn and In–Ga–Zn oxides read 0.45 to 0.75, and no oxide of Hf or Zr could be checked. Other temperatures are nearly unchecked, and the cold values can be much lower still, as Si₃N₄'s was at 100 K.", "at_300_k_w_per_m_k": 0.871, "along_x_y_and_z_at_300_k_w_per_m_k": [0.864, 0.839, 0.91], "by_temperature_w_per_m_k": {"100 K": 0.358, "150 K": 0.529, "200 K": 0.672, "250 K": 0.785, "300 K": 0.871, "400 K": 0.984, "500 K": 1.05, "600 K": 1.09}}, "dielectric_response": {"method": "Perturbation theory in r²SCAN+rVV10 by our DFT code, on a shifted 2×2×2 mesh, with the ions' part from the harmonic modes at Γ. One soft mode can dominate that part in a cell.", "known_error": "These weren't themselves checked against measurements. In 356 oxide cells both constants were a median 2% above those of a method in VASP, whose static constant erred by about 25% against measured oxides. That one was 1.6 to 1.8 times too high for five of nine films with much La or Zr, and only 0.4 to 0.6 of the four highest measured constants, those of Nb₂O₅, SrTa₂O₆, LaLuO₃ and a bismuth borate.", "electronic_dielectric_constant": 3.89, "static_dielectric_constant": 16.5, "mean_born_charges_e": {"Al": 2.88, "Hf": 4.75, "N": -2.67, "O": -2.23}}, "run_times": ["r²SCAN+rVV10 relaxation, perturbation theory with a field and Allen–Feldman sums in our DFT code (102 atoms): 617 s on 16 vCPUs (AMD EPYC)."]}